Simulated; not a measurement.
{"formula": "Cr3Ni", "space_group": "Pm-3n", "property": "Bader charges", "method": {"name": "r²SCAN, with Bader's analysis of the density", "program": "our DFT code", "known_error": "In our tests on over 100 crystals, our DFT code's and VASP's mean charges of an element differed by 0.01 e in the median, and by about 0.3 e at most, in perchlorates, where our DFT code's match a calculation with all the electrons."}, "notes": ["A Bader charge is not an oxidation state: in a salt it's usually smaller, and in an alloy it also counts how the atoms share the space.", "Our own script averages the atoms' charges, and gives any maximum of the density on a bond between two like atoms of a non-metal or metalloid to those atoms.", "Electrons between the atoms, as in an electride, count as an atom's unless the density has a maximum there.", "The remaining notes are on the crystal's structure and ground state.", "r²SCAN puts the magnetic metals Cr, Fe and Co too low in energy beside many of their compounds, so one that has been made can seem unstable, most of all where that element is among its competing phases.", "r²SCAN can give a metal moments that are too large, or that the real one lacks, and can choose the wrong order."], "caution": "The crystal's structure or ground state is in some doubt; see the notes after the results.", "values": {"mean_charges_e": {"Cr": 0.35, "Ni": -1.04}, "mean_basin_volumes_Å3": {"Cr": 11.5, "Ni": 14.1}}, "structure": {"cell": {"a": 4.602}, "sites": [["Cr", "6c", 0.25, 0, 0.5], ["Ni", "2a", 0, 0, 0]], "relaxed_in": "r²SCAN", "starting_structure": "a calculated one from the Alexandria database"}, "ground_state": {"method": "r²SCAN", "program": "our DFT code", "energy_above_hull_meV_per_atom": 133, "magnetic_order": "antiferromagnetic"}, "notes_on_the_results": {"notes": ["The remaining notes are on the crystal's structure and ground state.", "Another structure of this formula, one from the Materials Project in space group Fm-3m, lies 29 meV per atom below the crystal.", "In its magnetic order, a distortion strains the crystal by up to 0.4%, which is averaged out in the structure that is given."]}, "run_times": {"this_property": ["Our DFT code, r²SCAN single point with Bader charges (8 atoms, 1,024 k-points, spin-polarised): 81 s on 16 vCPUs (Intel Xeon)."]}}